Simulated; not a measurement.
{"formula": "CaWO4", "space_group": "I4_1/a", "property": "sound speeds, the Debye temperature, and rough estimates of the thermal conductivity", "method": {"name": "Christoffel's equation for sound, starting from the crystal as relaxed in vdW-DF-cx", "program": "VASP 6.6.1", "run_in": "vdW-DF-cx", "by_quantity": ["Debye temperature, longitudinal speed of sound, transverse speed of sound: vdW-DF-cx, from the elastic constants"], "in_general": "The elastic constants, from strained cells in the ground state's own method, give the speeds and the Debye temperature. Cahill's model gives the conductivity of a glass, and Slack's formula a rough one for the crystal, with no scattering calculated and the anharmonicity guessed from Poisson's ratio. In our test on 51 measured crystals, with r²SCAN's elastic constants, Slack's was typically off by a factor of 2.6, either way. The ground state's own program gives the stresses. Our own scripts fit the elastic constants to them, and apply the published formulas."}, "values": {"longitudinal_sound_speed_of_a_polycrystal_in_km/s": 4.51, "shear_sound_speed_of_a_polycrystal_in_km/s": 2.34, "Debye_mean_of_the_sound_speeds_in_km/s": 2.59, "highest_sound_speed_in_any_direction_in_km/s": 5.18, "lowest_sound_speed_in_any_direction_in_km/s": 1.6, "acoustic_impedance_of_a_polycrystal_in_MRayl": 27.9, "Debye_temperature_from_the_elastic_constants_in_K": 329, "least_lattice_thermal_conductivity_at_300_K_by_Cahill's_model_in_W/(m_K)": 0.85, "lattice_thermal_conductivity_at_300_K_by_Slack's_formula_in_W/(m_K)": 2.2}, "structure": {"origin_choice": 2, "cell": {"a": 5.231, "c": 11.291}, "sites": [["Ca", "4a", 0, 0.25, 0.125], ["W", "4b", 0, 0.25, 0.625], ["O", "16f", 0.156, 0.0076, 0.7118]], "relaxed_in": "vdW-DF-cx", "starting_structure": "a measured one from the Crystallography Open Database"}, "notes_on_the_results": {"notes": ["Sound, from the elastic constants by VASP's vdW-DF-cx: in a polycrystal 4.51 km/s lengthwise and 2.34 in shear, from a bulk modulus of 80.9 GPa, a shear modulus of 33.9 GPa and a density of 6.19 g/cm³. Its acoustic impedance is 27.9 MRayl.", "The three waves' speeds in km/s are 4.92, 2.28 and 2.25 along a; 4.56, 2.25 and 2.25 along c. Over all directions they range from 1.60 to 5.18.", "Debye temperature: 329 K, from a mean speed of 2.59 km/s, which is over the single crystal's directions and weights the slowest waves most.", "Cahill's model gives 0.85 W/(m K) at 300 K for the conductivity that its lattice would have as a glass, which is roughly the least that it could have.", "Slack's formula gives 2.2 W/(m K) at 300 K, for 12 atoms in the primitive cell and a Grüneisen parameter of 1.88, which is only guessed from Poisson's ratio, 0.32. No scattering of phonons was calculated."]}, "run_times": {"this_calculation": ["The learned potential PET-OMat, finite-difference Hessian to precondition DFT's relaxation, 5 runs (12 atoms): 8 to 13 s each on 4 vCPUs (AMD EPYC), summing to 49 s.", "VASP, vdW-DF-cx relaxation in a fixed cell for the elastic constants, 5 runs (12 atoms, 128 k-points): from 79 s (2 steps) to 11 min (5 steps) on 16 vCPUs, summing to 31 min.", "Together these used 8.3 vCPU-hours."]}}